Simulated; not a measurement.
{"formula": "MgGa2Al", "space_group": "P4/mmm", "property": "optical response and colour of a metal", "method": {"name": "r²SCAN", "program": "dft", "known_error": "In our tests on 21 metals, its reflectance near 633 nm missed the measured one by 4 percentage points in the median, but by 19 to 28 in copper, TiN and AuAl₂, and in an earlier test by 38 in VN."}, "notes": ["The spectrum is that of independent particles, without local fields or spin–orbit coupling. The free electrons' damping isn't calculated, but taken as 0.1 eV. The transitions between bands are smeared by 0.1 eV, and their lifetimes, which would smooth peaks and dips, are left out.", "A reflectance is a flat surface's at normal incidence, and the colour is that of its mirror reflection in daylight. They and ε are means over polarisations. The film is free-standing and has that mean ε, and the sunlight is AM1.5G. The sphere is far smaller than the wavelength, and a value for a range is a mean over photon energy.", "The lowest plasmon is taken as the first energy at which ε₁ rises through zero with an ε₂ under 2, or under 5 if that zero is sharp. The strongest peak of energy loss can lie far higher. Over 8 eV ε₁ often grazes zero, so the plasmon can be many eV wide, and another zero could have counted. Its energy hasn't been tested against measurement."], "values": {"unscreened_plasma_energy_of_free_electrons_eV": 10.81, "least_unscreened_plasma_energy_over_polarisations_eV": 10.35, "polarisation_of_plasmon_and_onset": "none, as they are those of the mean ε", "lowest_plasmon_eV": 14.01, "interband_onset_eV": null, "reflectance_percent": {"450 nm": 87, "550 nm": 85, "633 nm": 85, "650 nm": 86}, "permittivity_at_633_nm": {"ε1": -40, "ε2": 27}, "interband_ε2": {"0.5 eV": 38, "0.75 eV": 32, "1 eV": 47, "1.25 eV": 51, "1.5 eV": 34, "2 eV": 26, "3 eV": 8.0, "5 eV": 1.7}, "plasmonic_quality_−ε1/ε2_at_633_nm": 1.4, "colour_CIELAB": {"L*": 94, "a*": 0, "b*": -1, "C*": 1}, "sunlight_absorbed_by_an_opaque_piece_percent": 13, "daylight_through_a_10_nm_film_percent": 9, "width_of_hyperbolic_range_eV": 0.0, "absorption_of_a_small_sphere_in_water_um2_per_um3": {"400 to 700 nm": 4.0, "700 to 1350 nm": 1.3}, "mean_interband_ε2_from_800_to_2500_nm": 42}, "structure": {"cell": {"a": 4.187, "c": 3.98}, "sites": [["Mg", "1a", 0, 0, 0], ["Ga", "2e", 0, 0.5, 0.5], ["Al", "1c", 0.5, 0.5, 0]], "relaxed_in": "r²SCAN", "starting_structure": "a calculated one from the Alexandria database"}, "ground_state": {"method": "r²SCAN", "program": "dft", "energy_above_hull_meV_per_atom": 87, "magnetic_order": "none"}, "notes_on_the_results": {"notes": ["The free electrons' plasma energy is 10.81 eV (11.0 across c and 10.4 along c). With the transitions between bands, the lowest plasmon lies at 14.01 eV, where the mean ε₁ rises through zero and ε₂, with the free electrons' part, is 0.06.", "Up to 8 eV, the mean ε₂ of the transitions between bands has a local peak of 68 at 1.1 eV. It is already over 1 at 0.3 eV, the lowest energy that is looked at, so no onset is given. A clear window, in which it stays under 1 just above the plasmon, is looked for only where the plasmon lies under 5 eV.", "At 633 nm, depending on the polarisation, it reflects 88% across c and 80% along c, a contrast of 8 points.", "The absorption of a small sphere of it in water has no strong, clear peak between 0.5 and 5 eV, but rises to 38 μm² per μm³ by 5 eV. The sphere's plasmon needs ε₁ near −3.5 and a small ε₂.", "The remaining notes are on the crystal's structure and ground state.", "Another structure of this formula, one from Alexandria in space group Pnma, lies 37 meV per atom below the crystal."]}, "run_times": {"this_property": ["r²SCAN single point with independent-particle optics (4 atoms, 864 k-points, 44 bands, k·p interpolation between the k-points): 56 s on 4 vCPUs (Intel Xeon)."]}}